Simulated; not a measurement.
{"formula": "Rb2KCoF6", "space_group": "C2/m", "property": "electronic permittivity and Born charges", "method": {"name": "HSE06 perturbation theory, with the ions held, on the structure from r²SCAN+U (U = 2.3 eV on Co), in its magnetic order", "program": "our DFT code", "known_error": "In our tests of HSE06 on 15 magnetic insulators, beside four in which it gave no value or didn't finish, the electronic permittivity was typically 6% from the measured one, and no crystal's mean error was much over 10%, except in two compounds of Eu, whose values were 20 and 51% too high."}, "notes": ["The indices and the reflectance, at normal incidence, hold well below the gap and above the vibrations, and the polarisability is by Clausius and Mossotti's relation. A single permittivity is a mean over directions, and the single index and the reflectance follow from the mean electronic permittivity. The principal indices are listed lowest first, and the birefringence is their spread.", "Tensors have x along a and y in the plane of a and b, and a Born tensor is that of the atom at its site's listed position, with a row for each direction of the field. An element's sites are numbered in the structure's order.", "The structure's stability wasn't tested in HSE06.", "The remaining notes are on the crystal's structure and ground state.", "In our tests on five chlorides and bromides, the gap in r²SCAN with a U was up to 1.5 eV too narrow. We have tested no fluoride, whose gap may be several eV too narrow.", "r²SCAN+U can choose the wrong magnetic order, or give one to a crystal that really has none.", "With a U, an order of the d orbitals can distort a crystal far more than it really does."], "caution": "The crystal's structure or ground state is in some doubt; see the notes after the results.", "structure": {"cell": {"a": 10.757, "b": 6.196, "c": 6.255, "beta": 124.67}, "sites": [["Rb", "4i", 0.2477, 0, 0.7454], ["K", "2a", 0, 0, 0], ["Co", "2d", 0, 0.5, 0.5], ["F", "4i", 0.2831, 0, 0.2382], ["F", "8j", 0.0243, 0.2792, 0.3137]], "relaxed_in": "r²SCAN+U (U = 2.3 eV on Co)", "starting_structure": "a calculated one from the Materials Project"}, "values": {"electronic_permittivity": 2.14, "refractive_index": 1.46, "principal_refractive_indices": [1.456, 1.465, 1.465], "birefringence": 0.009, "reflectance_below_the_gap": 0.035, "electronic_polarisability_Å3_per_formula_unit": 11.3, "electronic_permittivity_tensor": [[2.14, 0, -0.01], [0, 2.15, 0], [-0.01, 0, 2.13]], "born_charges_e": [{"site": "Rb", "mean": 1.23, "tensor": [[1.22, 0, 0], [0, 1.23, 0], [-0.03, 0, 1.23]]}, {"site": "K", "mean": 1.28, "tensor": [[1.28, 0, -0.04], [0, 1.26, 0], [0.02, 0, 1.31]]}, {"site": "Co", "mean": 3.02, "tensor": [[3.01, 0, -0.11], [0, 3.08, 0], [-0.1, 0, 2.98]]}, {"site": "F1", "mean": -1.12, "tensor": [[-1.25, 0, -0.41], [0, -0.87, 0], [-0.41, 0, -1.24]]}, {"site": "F2", "mean": -1.13, "tensor": [[-1.05, 0.3, 0.24], [0.31, -1.27, -0.32], [0.24, -0.31, -1.07]]}]}, "ground_state": {"method": "r²SCAN+U", "program": "our DFT code", "energy_above_hull_meV_per_atom": 0, "magnetic_order": "antiferromagnetic"}, "repeats": [{"of": "the electrons' response", "report": ["Electronic permittivity: no result. Without a U, VASP can't be started in the same filling of the magnetic atoms' orbitals."]}], "notes_on_the_results": {"notes": ["The remaining notes are on the crystal's structure and ground state.", "The crystal's relaxation began in space group Fm-3m with 10 atoms in the primitive cell, and didn't keep that symmetry.", "Against the structure on which the magnetic orders were first compared, the lowest one's relaxation strains the crystal by up to 1.1% and shifts atoms by up to 0.28 Å."]}, "run_times": {"this_property": ["Our DFT code, HSE06 single point (20 atoms, 15 k-points, spin-polarised): 2.1 min on 16 vCPUs (AMD EPYC).", "Our DFT code, HSE06 DFPT permittivity and Born charges with their ground state (20 atoms, 15 k-points, further k-points of its own for the field's response, spin-polarised): 4.8 min on 32 vCPUs (Intel Xeon).", "Together these used 3.1 vCPU-hours."]}}